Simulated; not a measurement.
{"formula": "Cr5Si3", "space_group": "I4/mcm", "property": "relaxed structure and ground state", "method": {"name": "PBE", "program": "dft", "in_general": "The crystal is relaxed with density functional theory in a plane-wave PAW code, using PBE, a GGA functional, with spin. DFT starts from a learned potential's guess (PET-MAD or PET-OMat) where that lies near the starting structure, and from the starting structure too where the guess goes far. A few collinear magnetic orders are tried wherever a moment survives, and the relaxation keeps the starting symmetry unless such an order lowers it. All this is at 0 K, for perfectly ordered crystals, without zero-point energy, spin–orbit coupling, a Hubbard U or long-range dispersion forces."}, "values": {"volume_Å3_per_atom": 11.77, "density_g_per_cm3": 6.07, "formation_energy_eV_per_atom": -0.303, "band_gap_eV": 0.0, "magnetic_order": "none"}, "structure": {"cell": {"a": 9.07, "c": 4.58}, "sites": [["Cr", "4b", 0, 0.5, 0.25], ["Cr", "16k", 0.0761, 0.2281, 0], ["Si", "4a", 0, 0, 0.25], ["Si", "8h", 0.1674, 0.6674, 0]], "relaxed_in": "PBE", "starting_structure": "a measured one from the Crystallography Open Database", "before_relaxation": {"space_group": "I4/mcm", "cell": {"a": 9.17, "c": 4.636}, "sites": [["Cr", "4b", 0, 0.5, 0.25], ["Cr", "16k", 0.075, 0.224, 0], ["Si", "4a", 0, 0, 0.25], ["Si", "8h", 0.165, 0.665, 0]]}}, "measured": ["Measured at an unlisted temperature: a = 9.170 Å and c = 4.636 Å (Dauben et al., Journal of Physical Chemistry 60, 443, 1956; COD 1527284). The relaxed volume is 3.4% smaller. In the measured cell, the relaxed fractional coordinates put every atom within 0.04 Å of its measured place."], "notes_on_the_results": {"notes": ["Relaxed Cr₅Si₃: space group I4/mcm, 16 atoms in the primitive cell, 11.77 Å³ per atom, 6.07 g/cm³", "Neighbours: Cr1 has 10 Cr (2 at 2.29 and 8 at 2.81 Å) and 4 Si at 2.43 Å. Cr2 has 6 Si at 2.39 to 2.61 Å and 9 Cr at 2.51 to 3.08 Å. Si1 has 2 Si at 2.29 Å and 8 Cr at 2.46 Å. Si2 has 10 Cr at 2.39 to 2.61 Å.", "Formation energy: −0.303 eV per atom, from antiferromagnetic bcc Cr (space group Im-3m) and Si (space group Fd-3m).", "Magnetism: no moments. No lower state came from starting with parallel or opposed spins. The first, coarse run had moments, which died in the relaxation.", "Band gap (PBE): none, so it is a metal. The density of states at the Fermi level, averaged over about 0.1 eV, is 0.89 per eV per atom."]}, "run_times": {"this_calculation": ["PBE single point, 26 runs: from 7 s (16 atoms, 160 k-points, light settings) to 2.9 min (32 atoms, 80 k-points, spin-polarised, light settings) on 4 vCPUs, summing to 22 min.", "PBE relaxation, 6 runs (16 atoms, spin-polarised): from 10 s (192 k-points, 6 steps) to 21 s (180 k-points, 7 steps) on 16 vCPUs, summing to 87 s.", "PBE single point (16 atoms, 160 k-points, spin-polarised, light settings): 2.5 min on 4 vCPUs (AMD EPYC).", "PBE single point (16 atoms, 160 k-points, spin-polarised, light settings): 2.6 min on 16 vCPUs (Intel Xeon).", "PBE single point with band energies (16 atoms, 320 k-points, bands at 140 k-points): 7 s on 16 vCPUs (AMD EPYC).", "Together these used 2.7 vCPU-hours."]}}